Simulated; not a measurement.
{"formula": "Cs2NiSb2", "space_group": "Cmcm", "property": "orbital make-up of the electronic states", "method": {"name": "r²SCAN+rVV10, with Löwdin's projections of the states", "program": "our DFT code", "known_error": "In our tests on 61 crystals, our DFT code and VASP agreed within 0.05 eV on a centre and 1 point on a share nine times in ten, but another choice of orbitals often changes a share by 10 to 60% of itself, and typically moves a centre by 0.1 eV, or by 0.3 for an early metal's d and 0.7 for a metal's p."}, "notes": ["Our DFT code projects the states on free atoms' orbitals, made orthogonal by Löwdin's method, and our own script averages over energy, so counts and shares are approximate.", "A shell's centre is the mean energy of the middle 80% of its filled states, over all its element's atoms, and its marks are the means around their 10% and 90% points. Its count includes its share of the bonds, so a formally empty shell has one too.", "Energies are from the valence-band top, and states are counted down to −12 eV, or −17 for Cs 5p, Sb 5s and Sb 5p. A shell may have gaps between its marks, so its centre is a mean and needn't be a level. Weight in a distant band can pull a mark far out, and the centre too.", "The shares of the highest filled and the lowest empty state are means over any states that are degenerate with them. Those within 0.3 eV can differ, since a flatter band nearby can outweigh that state.", "The rest of the states lies in shells that aren't named, such as most elements' outer s, or in no orbital, as between the atoms. Most metals' empty p shells aren't projected on, so their neighbours' counts and shares take in part of that weight.", "The empty d shell of Cs isn't projected on, so the other atoms' shares take in part of that weight.", "These states are calculated without spin–orbit coupling, which would split Cs 5p and Sb 5p.", "The remaining notes are on the crystal's structure and ground state.", "Without spin–orbit coupling, a narrow gap in r²SCAN+rVV10 of a compound of Sb, Te, Hg or Tl can be too wide as well as too narrow."], "values": {"filled_shells": {"Cs 5p": {"electrons_per_atom": 6.0, "centre_eV": -9.76, "lower_mark_eV": -10.3, "upper_mark_eV": -9.3}, "Ni 3d": {"electrons_per_atom": 9.0, "centre_eV": -0.92, "lower_mark_eV": -2.3, "upper_mark_eV": -0.2}, "Sb 5s": {"electrons_per_atom": 1.7, "centre_eV": -8.88, "lower_mark_eV": -11.0, "upper_mark_eV": -6.1}, "Sb 5p": {"electrons_per_atom": 3.9, "centre_eV": -2.17, "lower_mark_eV": -4.9, "upper_mark_eV": -0.5}}, "shares_within_0.3_eV_of_the_valence_band_top_percent": {"Ni 3d": 70, "Sb 5p": 24, "the rest": 6}, "shares_within_0.3_eV_of_the_conduction_band_bottom_percent": {"Sb 5p": 64, "Ni 3d": 12, "Sb 5s": 2, "the rest": 22}, "shares_of_the_highest_filled_state_percent": {"Ni 3d": 90, "Sb 5p": 5, "the rest": 5}, "shares_of_the_lowest_empty_state_percent": {"Sb 5p": 65, "Ni 3d": 11, "the rest": 24}}, "structure": {"cell": {"a": 7.643, "b": 14.524, "c": 6.573}, "sites": [["Cs", "4c", 0, 0.1998, 0.25], ["Cs", "4c", 0, 0.613, 0.25], ["Ni", "4a", 0, 0, 0], ["Sb", "8g", 0.1823, 0.9094, 0.25]], "relaxed_in": "r²SCAN+rVV10", "starting_structure": "a calculated one, made by putting other elements into a structure from the Materials Project or the Crystallography Open Database and relaxing it with the learned potential PET-OMat"}, "ground_state": {"method": "r²SCAN+rVV10", "program": "our DFT code", "energy_above_hull_meV_per_atom": 28, "magnetic_order": "none"}, "notes_on_the_results": {"notes": ["The highest energy at which Cs 5p holds most of the states is −9.21 eV, and the next band begins 1.25 eV above that."]}, "run_times": {"this_property": ["Our DFT code, r²SCAN+rVV10 single point with density of states (10 atoms, 5×5×5 k-mesh, 576-point k-mesh for the density of states): 16 s on 16 vCPUs (AMD EPYC)."]}}